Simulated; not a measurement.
{"formula": "In7S10", "space_group": "R32", "property": "electronic permittivity and Born charges", "method": {"name": "HSE06 perturbation theory, with the ions held, on the structure from r²SCAN+rVV10", "program": "dft", "known_error": "In our tests of HSE06 on 19 crystals without moments, the electronic permittivity was typically 2% from the measured one, and at worst 35% too low."}, "notes": ["The indices and the reflectance, at normal incidence, hold well below the gap and above the vibrations, and the polarisability is by Clausius and Mossotti's relation. A single permittivity is a mean over directions, and the single index and the reflectance follow from the mean electronic permittivity. The principal indices are listed lowest first, and the birefringence is their spread.", "Tensors have x along a and y in the plane of a and b, and a Born tensor is that of the atom at its site's listed position, with a row for each direction of the field. An element's sites are numbered in the structure's order.", "The structure's stability wasn't tested in HSE06.", "The remaining notes are on the crystal's structure and ground state.", "The gap in r²SCAN+rVV10 is typically 20 to 30% too narrow, by our tests."], "caution": "Some of these results are doubtful; see the notes after them.", "structure": {"cell": {"a": 13.329, "c": 17.435}, "sites": [["In", "6c", 0, 0, 0.0782], ["In", "18f", -0.0034, 0.5718, 0.7475], ["In", "18f", 0.0937, 0.8954, 0.27], ["S", "6c", 0, 0, 0.3274], ["S", "9d", 0.3963, 0, 0], ["S", "9e", 0.8336, 0, 0.5], ["S", "18f", 0.0342, 0.5759, 0.3948], ["S", "18f", 0.0482, 0.1934, 0.1324]], "relaxed_in": "r²SCAN+rVV10", "starting_structure": "a guess, made by putting other elements into another crystal's structure, and relaxing or resizing it with learned potentials"}, "values": {"electronic_permittivity": 5.23, "refractive_index": 2.29, "principal_refractive_indices": [2.255, 2.255, 2.347], "birefringence": 0.092, "reflectance_below_the_gap": 0.153, "electronic_polarisability_Å3_per_formula_unit": 62.4, "electronic_permittivity_tensor": [[5.08, 0, 0], [0, 5.08, 0], [0, 0, 5.51]], "born_charges_e": [{"site": "In1", "mean": 2.16, "tensor": [[2.21, 0.75, 0], [-0.75, 2.21, 0], [0, 0, 2.06]]}, {"site": "In2", "mean": 2.67, "tensor": [[2.68, -0.43, 0.6], [-0.18, 2.23, 0.16], [0.09, -0.53, 3.11]]}, {"site": "In3", "mean": 2.81, "tensor": [[2.75, -0.31, 0.31], [-0.43, 2.74, 0.07], [0.17, -0.36, 2.94]]}, {"site": "S1", "mean": -2.03, "tensor": [[-2.5, -0.18, 0], [0.18, -2.5, 0], [0, 0, -1.08]]}, {"site": "S2", "mean": -1.74, "tensor": [[-1.48, 0, 0], [0, -2.17, -0.8], [0, -0.78, -1.56]]}, {"site": "S3", "mean": -1.49, "tensor": [[-1.1, 0, 0], [0, -1.33, 0.33], [0, 0.5, -2.06]]}, {"site": "S4", "mean": -1.91, "tensor": [[-2.29, -0.21, -0.22], [-0.06, -1.43, -0.17], [0.05, -0.44, -2.03]]}, {"site": "S5", "mean": -2.0, "tensor": [[-1.12, -0.62, 0.18], [-0.37, -2.33, -0.25], [0.08, -0.36, -2.54]]}]}, "ground_state": {"method": "r²SCAN+rVV10", "program": "dft", "energy_above_hull_meV_per_atom": 64, "magnetic_order": "none"}, "notes_on_the_results": {"notes": ["Those differ slightly, which adds to the error of any difference between the runs, and can by itself fail a check.", "The field's k-mesh was a little too coarse. So HSE06's response is corrected by two thirds of the change that r²SCAN shows from that mesh to a converged one, since HSE06's electronic permittivity changed by about that share in our tests. Uncorrected, the mean electronic permittivity is 5.18."]}, "run_times": {"this_property": ["HSE06 single point (34 atoms, 9 k-points): 42 s on 16 vCPUs (AMD EPYC).", "HSE06 DFPT permittivity and Born charges with their ground state (34 atoms, 9 k-points): 28 min on 32 vCPUs (Intel Xeon).", "r²SCAN DFPT permittivity and Born charges with their ground state (34 atoms, 9 k-points): 6.0 min on 16 vCPUs (Intel Xeon).", "r²SCAN DFPT permittivity and Born charges with their ground state (34 atoms, 3×3×3 k-mesh, further k-points of its own for the field's response): 52 s on 16 vCPUs (AMD EPYC).", "Together these used 17 vCPU-hours."]}}